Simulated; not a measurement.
{"formula": "CuVO3", "space_group": "R-3", "property": "Raman spectrum", "method": {"name": "harmonic modes at Γ, from force constants, Born charges and Raman tensors by perturbation theory in r²SCAN, with Placzek's formula for a powder's areas at 532 nm and 300 K, off resonance", "program": "The DFT code, with our own scripts for the modes, their symmetries and their areas", "known_error": "In our tests on 40 insulators, half of 110 measured Raman lines were met within 1.4%, and nine in ten within 7%; the line of largest area was the one that is measured strongest in 8 of 10 crystals (whose spectra we took from memory), and no efficiency was set against a measured one."}, "notes": ["Strongest means of largest area. Widths aren't calculated, and a narrow line may stand taller.", "The remaining notes are on the crystal's structure and ground state.", "r²SCAN puts Cu's and Ag's filled d levels too high, so such a compound's gap is typically 0.8 to 1.5 eV too narrow, and can close."], "caution": "Some of these results are doubtful; see the notes after them.", "values": {"lines_allowed_by_symmetry": 10, "strongest_line_cm-1": 680, "strongest_line_percent_of_area": 57, "strongest_line_efficiency_1e-9_per_cm_per_sr": 180000, "total_efficiency_1e-9_per_cm_per_sr": 320000, "lines": [{"frequency_cm-1": 122, "symmetry": "Ag", "area_percent_of_strongest": 7, "kinetic_energy_and_motion": "Cu 98%"}, {"frequency_cm-1": 153, "symmetry": "Eg", "area_percent_of_strongest": 5, "kinetic_energy_and_motion": "Cu 93%"}, {"frequency_cm-1": 237, "symmetry": "Eg", "area_percent_of_strongest": 19, "kinetic_energy_and_motion": "O 74%, V 22%"}, {"frequency_cm-1": 261, "symmetry": "Ag", "area_percent_of_strongest": 11, "kinetic_energy_and_motion": "V 94%"}, {"frequency_cm-1": 310, "symmetry": "Eg", "area_percent_of_strongest": 9, "kinetic_energy_and_motion": "O 62%, V 37%"}, {"frequency_cm-1": 382, "symmetry": "Ag", "area_percent_of_strongest": "<1", "kinetic_energy_and_motion": "O 97%"}, {"frequency_cm-1": 465, "symmetry": "Ag", "area_percent_of_strongest": 4, "kinetic_energy_and_motion": "O 99%; stretches V–O"}, {"frequency_cm-1": 467, "symmetry": "Eg", "area_percent_of_strongest": 12, "kinetic_energy_and_motion": "O 82%, V 17%"}, {"frequency_cm-1": 680, "symmetry": "Ag", "area_percent_of_strongest": 100, "kinetic_energy_and_motion": "O 97%; stretches V–O"}, {"frequency_cm-1": 686, "symmetry": "Eg", "area_percent_of_strongest": 8, "kinetic_energy_and_motion": "O 78%, V 22%; stretches V–O"}], "optical_modes_by_where_symmetry_allows_them": {"Raman": "5Ag + 5Eg", "infrared": "4Au + 4Eu"}, "mean_electronic_permittivity": 17.6}, "structure": {"cell": {"a": 4.929, "c": 14.057}, "sites": [["Cu", "6c", 0, 0, 0.1415], ["V", "6c", 0, 0, 0.3552], ["O", "18f", 0.0078, 0.37, 0.9237]], "relaxed_in": "r²SCAN", "starting_structure": "a calculated one from the Materials Project"}, "ground_state": {"method": "r²SCAN", "program": "dft", "energy_above_hull_meV_per_atom": 0, "magnetic_order": "none"}, "notes_on_the_results": {"notes": ["With a least direct gap of only 0.75 eV in r²SCAN, the Raman strengths are rough, and in our test a gap of 1.2 eV gave ZnO the wrong strongest line. They grow fast as a gap narrows, so any error in the gap shows in them, and a laser of 2.33 eV that is near the real gap, or above it, gives other strengths, by resonance.", "A separate calculation of its harmonic spectrum, by frozen waves, found no imaginary mode at its own wavevectors."]}, "run_times": {"this_property": ["r²SCAN DFPT Γ-point phonons, permittivity and Born charges with their ground state (10 atoms, 432 k-points, 576-point k-mesh for the field's response in a reduced basis): 12 min on 16 vCPUs (Intel Xeon).", "r²SCAN DFPT Raman tensors and χ⁽²⁾ with their ground state (10 atoms, 5×5×5 k-mesh, 8×8×8 non-uniform k-mesh for the field's response in a reduced basis): 9.2 min on 16 vCPUs (Intel Xeon).", "Together these used 5.7 vCPU-hours."]}}